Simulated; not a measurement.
{"series": "Binding of S₂O₃²⁻, to give M(III) with 1 × thiosulfate, at a net charge of +1", "what_changes": "the element M", "about": "These values are gathered from the members' own records, and the series may have further members that aren't given here. A pair of members is compared in the methods that have both. The methods disagree on it if two put it in opposite orders, each by more than any stated margin, and it's otherwise too close to tell if one is within that margin. Signs are counted likewise. A percentage is null where the mean size is within the margin. Agreement between methods doesn't show that they're right.", "quantities": [{"quantity": "log₁₀ K of binding, with 12 outer waters", "methods_and_checks": ["Single points in def2-TZVPD and SMD water, with any CCSD(T) in a local approximation (DLPNO) and near its basis limit, on B3LYP-D4's structures and vibrations of the lowest forms that a learned potential proposed, at 25 °C. Any CCSD(T) has ωB97M-V's outer waters. All methods share their arrangements, which scatter by about 6 kJ/mol a solute, so small differences between members may be chance. Against 553 binding constants that were measured, or follow from measured constants, ωB97M-V's values with 12 outer waters were 2.5 powers of ten off on average (50% of their mean size), with a mean error of +1.8. The other methods' average misses were: PBE0-D3(BJ) 3.3, r²SCAN-D4 2.9, CCSD(T) 2.5 (on 131). Between like-charged cases that differ only in the ion or the ligand, the 2741 changes were off by 67% of their measured mean size, and 92% of the 1754 of a power of ten or more had the right sign. Within one oxidation state, the 2708 changes were off by 67% of their measured mean size, and 92% of the 1736 of a power of ten or more had the right sign. The check of ωB97M-V, whose marks were 2 powers of ten, 50% and 85%, was missed."], "members": [{"member": "Fe", "note": "[Fe(H₂O)₆]³⁺ + S₂O₃²⁻ ⇌ [Fe(S₂O₃)(H₂O)₅]⁺ + H₂O.", "ωB97M-V": 2.1, "PBE0-D3(BJ)": 5.5, "r²SCAN-D4": 6.5}, {"member": "Ga", "note": "[Ga(H₂O)₆]³⁺ + S₂O₃²⁻ ⇌ [Ga(S₂O₃)(H₂O)₅]⁺ + H₂O.", "ωB97M-V": -0.4, "PBE0-D3(BJ)": 2.3, "r²SCAN-D4": 1.0, "CCSD(T)": 1.9}, {"member": "Ru", "note": "[Ru(H₂O)₆]³⁺ + S₂O₃²⁻ ⇌ [Ru(S₂O₃)(H₂O)₅]⁺ + H₂O.", "ωB97M-V": 10.5, "PBE0-D3(BJ)": 13.2, "r²SCAN-D4": 15.0}, {"member": "In", "note": "[In(H₂O)₆]³⁺ + S₂O₃²⁻ ⇌ [In(S₂O₃)(H₂O)₅]⁺ + H₂O. Its record lists a doubt.", "ωB97M-V": 4.1, "PBE0-D3(BJ)": 6.0, "r²SCAN-D4": 5.4, "CCSD(T)": 5.9}], "agreement": {"margin": 0.5, "all methods": {"on_each_member's_sign": {"agree": 3, "disagree": 0, "too_close_to_tell": 1}, "on_each_pair's_order": {"agree": 5, "disagree": 1}}, "PBE0-D3(BJ) against ωB97M-V": {"on_each_member's_sign": {"agree": 3, "disagree": 0, "too_close_to_tell": 1}, "on_each_pair's_order": {"agree": 5, "disagree": 0, "too_close_to_tell": 1}, "mean_difference": 2.67, "mean_absolute_difference_as_percent_of_the_mean_size": 62.6, "mean_absolute_difference_in_changes_between_members_as_percent_of_their_mean_size": 13.0}, "r²SCAN-D4 against ωB97M-V": {"on_each_member's_sign": {"agree": 3, "disagree": 0, "too_close_to_tell": 1}, "on_each_pair's_order": {"agree": 5, "disagree": 1}, "mean_difference": 2.9, "mean_absolute_difference_as_percent_of_the_mean_size": 67.8, "mean_absolute_difference_in_changes_between_members_as_percent_of_their_mean_size": 36.3}, "CCSD(T) against ωB97M-V": {"on_each_member's_sign": {"agree": 1, "disagree": 0, "too_close_to_tell": 1}, "on_each_pair's_order": {"agree": 1, "disagree": 0}, "mean_difference": 2.05, "mean_absolute_difference_as_percent_of_the_mean_size": 91.1, "mean_absolute_difference_in_changes_between_members_as_percent_of_their_mean_size": 11.1}}}, {"quantity": "log₁₀ K of binding, with no outer waters", "methods_and_checks": ["Single points in def2-TZVPD and SMD water, with any CCSD(T) in a local approximation (DLPNO) and near its basis limit, on B3LYP-D4's structures and vibrations of the lowest forms that a learned potential proposed, at 25 °C. Each species' form was chosen by ωB97M-V, allowing for outer waters, and so needn't be its lowest without them, or in another method. Against 553 binding constants that were measured, or follow from measured constants, ωB97M-V's values with no outer waters were 9.3 powers of ten off on average (185% of their mean size), with a mean error of +9.3. The other methods' average misses were: PBE0-D3(BJ) 10.0, r²SCAN-D4 10.1, LC-ωPBE-D3(BJ) 10.4, CCSD(T) 9.1 (on 188). Between like-charged cases that differ only in the ion or the ligand, the 2741 changes were off by 121% of their measured mean size, and 93% of the 1754 of a power of ten or more had the right sign. Within one oxidation state, the 2708 changes were off by 120% of their measured mean size, and 93% of the 1736 of a power of ten or more had the right sign. The check of ωB97M-V, whose marks were 2 powers of ten, 50% and 85%, was missed."], "members": [{"member": "Fe", "note": "[Fe(H₂O)₆]³⁺ + S₂O₃²⁻ ⇌ [Fe(S₂O₃)(H₂O)₅]⁺ + H₂O.", "ωB97M-V": 18.4, "PBE0-D3(BJ)": 22.7, "r²SCAN-D4": 24.6, "LC-ωPBE-D3(BJ)": 20.5}, {"member": "Ga", "note": "[Ga(H₂O)₆]³⁺ + S₂O₃²⁻ ⇌ [Ga(S₂O₃)(H₂O)₅]⁺ + H₂O.", "ωB97M-V": 15.9, "PBE0-D3(BJ)": 18.7, "r²SCAN-D4": 18.2, "LC-ωPBE-D3(BJ)": 17.4, "CCSD(T)": 18.1}, {"member": "Ru", "note": "[Ru(H₂O)₆]³⁺ + S₂O₃²⁻ ⇌ [Ru(S₂O₃)(H₂O)₅]⁺ + H₂O.", "ωB97M-V": 27.6, "PBE0-D3(BJ)": 32.3, "r²SCAN-D4": 34.3, "LC-ωPBE-D3(BJ)": 28.1}, {"member": "In", "note": "[In(H₂O)₆]³⁺ + S₂O₃²⁻ ⇌ [In(S₂O₃)(H₂O)₅]⁺ + H₂O. Its record lists a doubt.", "ωB97M-V": 17.9, "PBE0-D3(BJ)": 20.8, "r²SCAN-D4": 20.7, "LC-ωPBE-D3(BJ)": 18.8, "CCSD(T)": 19.8}], "agreement": {"margin": 0.5, "all methods": {"on_each_member's_sign": {"agree": 4, "disagree": 0}, "on_each_pair's_order": {"agree": 5, "disagree": 0, "too_close_to_tell": 1}}, "PBE0-D3(BJ) against ωB97M-V": {"on_each_member's_sign": {"agree": 4, "disagree": 0}, "on_each_pair's_order": {"agree": 5, "disagree": 0, "too_close_to_tell": 1}, "mean_difference": 3.67, "mean_absolute_difference_as_percent_of_the_mean_size": 18.4, "mean_absolute_difference_in_changes_between_members_as_percent_of_their_mean_size": 19.9}, "r²SCAN-D4 against ωB97M-V": {"on_each_member's_sign": {"agree": 4, "disagree": 0}, "on_each_pair's_order": {"agree": 5, "disagree": 0, "too_close_to_tell": 1}, "mean_difference": 4.5, "mean_absolute_difference_as_percent_of_the_mean_size": 22.6, "mean_absolute_difference_in_changes_between_members_as_percent_of_their_mean_size": 46.6}, "LC-ωPBE-D3(BJ) against ωB97M-V": {"on_each_member's_sign": {"agree": 4, "disagree": 0}, "on_each_pair's_order": {"agree": 5, "disagree": 0, "too_close_to_tell": 1}, "mean_difference": 1.25, "mean_absolute_difference_as_percent_of_the_mean_size": 6.3, "mean_absolute_difference_in_changes_between_members_as_percent_of_their_mean_size": 15.2}, "CCSD(T) against ωB97M-V": {"on_each_member's_sign": {"agree": 2, "disagree": 0}, "on_each_pair's_order": {"agree": 1, "disagree": 0}, "mean_difference": 2.05, "mean_absolute_difference_as_percent_of_the_mean_size": 12.1, "mean_absolute_difference_in_changes_between_members_as_percent_of_their_mean_size": 15.0}}}, {"quantity": "the product's shortest bond from the centre to that ligand, in Å", "methods_and_checks": ["B3LYP-D4 in C-PCM water, with no outer waters. Each species' form was chosen by ωB97M-V, allowing for outer waters, and so needn't be its lowest without them, or in another method."], "members": [{"member": "Fe", "note": "In [Fe(S₂O₃)(H₂O)₅]⁺.", "B3LYP-D4": 2.325}, {"member": "Ga", "note": "In [Ga(S₂O₃)(H₂O)₅]⁺.", "B3LYP-D4": 2.335}, {"member": "Ru", "note": "In [Ru(S₂O₃)(H₂O)₅]⁺.", "B3LYP-D4": 2.252}, {"member": "In", "note": "In [In(S₂O₃)(H₂O)₅]⁺.", "B3LYP-D4": 2.487}]}]}